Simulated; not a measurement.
{"formula": "La3Mg2In3", "space_group": "Immm", "property": "plasma frequency and Fermi velocity", "method": {"name": "r²SCAN", "program": "The DFT code and BoltzTraP2 26.3.1", "known_error": "In our tests on 28 metals, its plasma frequencies missed the measured ones by 13% in the median and were mostly too high, most of all in the magnets Fe and FeSn, at 1.7 and 2.6 times the measured."}, "notes": ["BoltzTraP2 interpolated the bands from 1456 irreducible k-points. The sums over the Fermi surface are at 300 K, without spin–orbit coupling. The plasma frequency is Drude's, unscreened. All electrons are taken to have one mean free path λ, which isn't calculated. Correlations that make electrons heavier are left out.", "These are the figures of the magnetic order that is given, and can change much with that order."], "caution": "The crystal's structure or ground state is in some doubt; see the notes after the results.", "values": {"plasma_frequency_eV": 2.13, "rms_fermi_velocity_1e5_m_per_s": 3.12, "resistivity_times_mean_free_path_1e-16_ohm_m2": 37.9, "lowest_plasma_frequency_eV": 1.94, "highest_plasma_frequency_eV": 2.34, "resistivity_times_mean_free_path_along_best_axis_1e-16_ohm_m2": 32.8, "resistivity_times_mean_free_path_along_worst_axis_1e-16_ohm_m2": 50.1}, "structure": {"cell": {"a": 4.716, "b": 5.093, "c": 18.727}, "sites": [["La", "2a", 0, 0, 0], ["La", "4j", 0.5, 0, 0.3685], ["Mg", "4i", 0, 0, 0.2448], ["In", "2c", 0.5, 0.5, 0], ["In", "4j", 0.5, 0, 0.1451]], "relaxed_in": "r²SCAN", "starting_structure": "a calculated one from the Alexandria database"}, "ground_state": {"method": "r²SCAN", "program": "dft", "energy_above_hull_meV_per_atom": 116, "magnetic_order": "antiferromagnetic"}, "notes_on_the_results": {"notes": ["The plasma frequency is 2.34 eV along b, 2.10 along a and 1.94 along c, with a root mean square of 2.13. On their own k-mesh, these sums have 0.50 states per eV and atom at the Fermi level.", "The resistivity times λ is 32.8 × 10⁻¹⁶ Ω m² along b, 34.7 along a and 50.1 along c, with a harmonic mean of 37.9.", "The remaining notes are on the crystal's structure and ground state.", "DFT often gives a metal weak moments that the real one lacks, so this one's may not be real."]}, "run_times": {"this_property": ["r²SCAN single point with band energies, 10 runs (16 atoms, 196 k-points, spin-polarised): from 37 s (bands at 240 k-points) to 4.0 min (bands at 728 k-points) on 16 vCPUs, summing to 26 min.", "BoltzTraP2, band interpolation and Boltzmann transport, 5 runs (16 atoms): from 3 s (24 bands, 42 irreducible k-points) to 17 s (24 bands, 1,456 irreducible k-points) on 4 vCPUs (AMD EPYC), summing to 33 s.", "Together these used 7.0 vCPU-hours."]}}